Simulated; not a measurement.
{"formula": "Ti3AlC2", "space_group": "P6_3/mmc", "property": "the elastic constants, and the bulk, shear and Young's moduli", "method": {"name": "small strains, starting from the crystal as relaxed in vdW-DF3-opt2", "program": "VASP 6.6.1", "run_in": "vdW-DF3-opt2", "as_run": ["VASP strained the relaxed crystal, in vdW-DF3-opt2."], "in_general": "The cell is strained slightly along each independent direction, its atoms are relaxed, and the elastic constants are read from the stresses, in the ground state's own method and magnetic order. The moduli are Hill's means for a dense polycrystal at 0 K. They say how a perfect crystal gives at first, and nothing of when it yields or breaks. Our DFT code, VASP or ABINIT gives the forces and stresses, and our own scripts fit the constants to them. Outside our DFT code they also relax the atoms, and they correct VASP's stress for its cutoff."}, "notes": ["VASP strained the relaxed crystal, in vdW-DF3-opt2."], "structure": {"cell": {"a": 3.064, "c": 18.545}, "sites": [["Ti", "2a", 0, 0, 0], ["Ti", "4f", "1/3", "2/3", 0.1271], ["Al", "2b", 0, 0, 0.25], ["C", "4f", "1/3", "2/3", 0.5693]], "relaxed_in": "vdW-DF3-opt2", "starting_structure": "a calculated one from the Materials Project"}, "values": {"bulk_modulus_in_GPa": 164, "shear_modulus_in_GPa": 131, "Young's_modulus_in_GPa": 310}, "notes_on_the_results": {"notes": ["Elastic constants in GPa (atoms relaxed under strains of about 2%, x along a and y in the plane of a and b): C₁₁ = 364, C₁₂ = 78.3, C₁₃ = 73.1, C₃₃ = 301, C₄₄ = 123.", "A polycrystal, by Hill's mean: bulk modulus 164 GPa, shear modulus 131 GPa, Young's modulus 310 GPa, Poisson's ratio 0.18."]}, "run_times": {"this_calculation": ["The learned potential PET-OMat, finite-difference Hessian to precondition DFT's relaxation, 4 runs (12 atoms): 10 to 12 s each on 4 vCPUs (AMD EPYC), summing to 44 s.", "VASP, vdW-DF3-opt2 relaxation in a fixed cell for the elastic constants, 4 runs (12 atoms, 1,444 k-points, 3 steps): 12 to 36 min each on 16 vCPUs, summing to 96 min.", "Together these used 26 vCPU-hours."]}}